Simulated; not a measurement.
{"material": "amorphous Al₀.₈Sc₀.₂O₁.₅ on InP", "family": "amorphous insulators on silicon, germanium and other cubic channels", "design": {"channel": "InP", "host": "Al", "guest": "Sc", "share": 0.2, "nitrogen": 0}, "what": "one cell of amorphous Al₀.₈Sc₀.₂O₁.₅", "formula": "Al40Sc10O75", "method": "Quenched from the melt with the learned potential PET-MAD, which also gave the vibrations, and relaxed with its cell in r²SCAN (our DFT code). The gap with vibrations is from one snapshot, so its difference from the gap at rest is noisy. A gap is at Γ. It passes over one filled level for every 20 anions, and up to as many empty ones that are spread over fewer than ten atoms. The number of empty levels that are passed over is 2 in r²SCAN, 0 in HSE06, and in dielectric-dependent PBE0 0 at rest and 0 in the snapshot. So those four gaps may not all end on the same level. With no empty level passed over in each, and the same filled ones, the gaps would be 4.55, 5.71, 7.22 and 7.04 eV. Our DFT code is version 0.2.0, and VASP is version 6.6.1, in our patched build r10. PET-MAD gives forces in two ways, as the gradient of its energy and by a quicker direct prediction, which needn't agree with it. This cell was quenched with the gradient, and the glasses in the method's own check against measurements with the direct forces. The optical permittivity is from r²SCAN in VASP.", "check_against_measurements": {"summary": "This method failed its check, against internal photoemission from one group on 12 channels and photoemission from seven groups on silicon. Between channels, a change in the insulator's conduction edge over the channel's valence edge was 0.68 eV off (root mean square), where 0.5 was allowed and predicting no change gives 0.70. A change of insulator was 0.69 eV off for electrons, against 0.64, and 0.87 for holes, against 0.92. Without silica, both were about twice as far off as predicting no change. Against internal photoemission, the conduction edges of insulators other than silica lay 0.5 eV too low on silicon, on average, and 0.5 eV too high on germanium. Barriers for holes were 0.7 eV too high on average, and Al₂O₃'s and HfO₂'s on silicon 0.9 to 2.3 eV too high. Nine of the alloy channels weren't compared, SiGe among them. The channel's gap, which the barrier for electrons subtracts, is unchecked, as are the density, the permittivity and the bonds.", "properties": {}}, "caveats": ["By our own rule, a cell is partly crystallised if its cations' strongest Bragg peak is over half a perfect crystal's. Glassy ones have 0.15 to 0.4 of it, and some lie between.", "The hybrid's gaps of these glasses can miss those of real films by about 2 eV either way. Silica's is 9.9 eV against a measured 8.9 (Afanas'ev and Stesmans, 2000)."], "quench_ps": 13.8, "partly_crystallised": false, "density_g_cm3": 3.2, "optical_permittivity_zz": 3.06, "gap_ev": {"r2scan": 4.898, "hse06": 5.707, "dielectric_dependent_pbe0": 7.224, "dielectric_dependent_pbe0_with_vibrations": 7.038}, "cations": {"Al": {"anions_around": 4.45, "median_bond_angstrom": 1.806}, "Sc": {"anions_around": 6.3, "median_bond_angstrom": 2.123}}, "largest_force_left_ev_angstrom": 0.046, "structure_from_learned_potential": {"lattice_angstrom": [[11.218, 0.0, 0.0], [0.0, 11.218, 0.0], [0.0, 0.0, 11.218]], "sites_fractional": [["Al", 0.7478, 0.7912, 0.6915], ["O", 0.9242, 0.9133, 0.3784], ["O", 0.9496, 0.6219, 0.8308], ["O", 0.6341, 0.9572, 0.2143], ["Al", 0.8953, 0.2167, 0.1019], ["Al", 0.2968, 0.5505, 0.5509], ["O", 0.6546, 0.595, 0.4823], ["Sc", 0.741, 0.2124, 0.5406], ["Al", 0.5124, 0.3612, 0.537], ["Al", 0.0391, 0.112, 0.5675], ["Al", 0.4647, 0.9647, 0.2493], ["O", 0.0085, 0.4206, 0.7308], ["O", 0.0032, 0.4311, 0.0174], ["O", 0.8884, 0.0963, 0.5546], ["O", 0.2868, 0.4186, 0.0808], ["Al", 0.3536, 0.807, 0.4102], ["Al", 0.2668, 0.7951, 0.1298], ["O", 0.7606, 0.5533, 0.0458], ["Al", 0.7164, 0.0779, 0.2759], ["Al", 0.4814, 0.5084, 0.7634], ["O", 0.2904, 0.0941, 0.5174], ["Al", 0.9868, 0.7944, 0.0707], ["O", 0.6324, 0.1959, 0.2187], ["O", 0.8617, 0.1196, 0.2292], ["O", 0.197, 0.5796, 0.9181], ["O", 0.8855, 0.3082, 0.3862], ["O", 0.7786, 0.417, 0.8584], ["Sc", 0.5234, 0.7429, 0.9395], ["O", 0.9993, 0.1307, 0.0065], ["O", 0.6069, 0.7286, 0.1017], ["Sc", 0.8927, 0.7131, 0.3976], ["O", 0.5731, 0.5981, 0.8528], ["O", 0.2612, 0.6635, 0.4299], ["Al", 0.3147, 0.3028, 0.8148], ["O", 0.4211, 0.8167, 0.8083], ["O", 0.5828, 0.5158, 0.2613], ["O", 0.1674, 0.2827, 0.8779], ["O", 0.1351, 0.7835, 0.7311], ["O", 0.6017, 0.4009, 0.07], ["Al", 0.0526, 0.1681, 0.8511], ["Al", 0.603, 0.5662, 0.1123], ["O", 0.4689, 0.9513, 0.4114], ["O", 0.219, 0.1397, 0.0659], ["Sc", 0.1437, 0.3176, 0.0599], ["Al", 0.1534, 0.6232, 0.3143], ["Al", 0.2947, 0.5773, 0.0505], ["Sc", 0.2544, 0.0621, 0.6949], ["Al", 0.828, 0.9677, 0.4865], ["Al", 0.0623, 0.8943, 0.3145], ["Al", 0.6405, 0.7566, 0.4687], ["O", 0.4183, 0.474, 0.4696], ["O", 0.8696, 0.889, 0.7447], ["O", 0.1279, 0.8763, 0.1039], ["O", 0.321, 0.8314, 0.5774], ["O", 0.71, 0.7798, 0.8596], ["O", 0.2326, 0.6472, 0.1786], ["Al", 0.5261, 0.5687, 0.3949], ["O", 0.4531, 0.0128, 0.0952], ["O", 0.4905, 0.7214, 0.4094], ["Al", 0.8745, 0.3495, 0.7564], ["Al", 0.8185, 0.8846, 0.9153], ["O", 0.1482, 0.5116, 0.5869], ["O", 0.8269, 0.3652, 0.1452], ["O", 0.0922, 0.9704, 0.6151], ["O", 0.9008, 0.2005, 0.8023], ["Al", 0.0428, 0.5612, 0.9377], ["Al", 0.7365, 0.5076, 0.5831], ["O", 0.0297, 0.735, 0.5294], ["Al", 0.1404, 0.37, 0.6637], ["Al", 0.5283, 0.1408, 0.7302], ["O", 0.7256, 0.7638, 0.3284], ["O", 0.7334, 0.011, 0.9346], ["O", 0.4531, 0.5607, 0.052], ["O", 0.7695, 0.221, 0.9971], ["Sc", 0.9933, 0.6007, 0.6487], ["O", 0.6895, 0.1302, 0.6929], ["Sc", 0.7666, 0.6009, 0.8619], ["O", 0.7099, 0.0587, 0.4292], ["Al", 0.4443, 0.3937, 0.0309], ["Al", 0.3566, 0.1325, 0.1274], ["O", 0.5061, 0.2066, 0.5697], ["Sc", 0.2742, 0.71, 0.813], ["Sc", 0.5926, 0.1286, 0.0413], ["O", 0.4213, 0.4032, 0.8709], ["O", 0.0893, 0.4872, 0.3404], ["Al", 0.0293, 0.8991, 0.7783], ["O", 0.1205, 0.027, 0.8262], ["Al", 0.1035, 0.0421, 0.0921], ["Al", 0.4446, 0.0693, 0.5114], ["O", 0.0962, 0.0368, 0.251], ["Al", 0.9427, 0.4566, 0.3807], ["O", 0.8362, 0.8394, 0.0957], ["Al", 0.2159, 0.0695, 0.3754], ["O", 0.365, 0.5989, 0.6921], ["O", 0.8893, 0.5414, 0.506], ["O", 0.3576, 0.8448, 0.2459], ["O", 0.8698, 0.5537, 0.2773], ["Al", 0.1526, 0.83, 0.5638], ["O", 0.9938, 0.6411, 0.0682], ["O", 0.5947, 0.7948, 0.6236], ["Al", 0.9008, 0.5173, 0.1268], ["O", 0.4651, 0.0059, 0.6577], ["O", 0.3435, 0.0963, 0.2807], ["O", 0.0884, 0.1598, 0.4268], ["O", 0.6373, 0.3457, 0.4403], ["Al", 0.9783, 0.1963, 0.3175], ["O", 0.0321, 0.2639, 0.1882], ["O", 0.5737, 0.4438, 0.6553], ["O", 0.5866, 0.18, 0.8725], ["Al", 0.7067, 0.8176, 0.1841], ["O", 0.7791, 0.6292, 0.6823], ["O", 0.9785, 0.8625, 0.929], ["Al", 0.456, 0.8489, 0.6622], ["O", 0.0431, 0.741, 0.2852], ["O", 0.3709, 0.1622, 0.7824], ["O", 0.1098, 0.2064, 0.6701], ["O", 0.3309, 0.7439, 0.997], ["Al", 0.7416, 0.3797, 0.0057], ["O", 0.7823, 0.8237, 0.5337], ["Sc", 0.6842, 0.3594, 0.2684], ["Al", 0.7474, 0.1414, 0.8468], ["O", 0.1913, 0.9018, 0.4088], ["O", 0.7941, 0.3627, 0.6248], ["O", 0.2964, 0.3657, 0.673], ["O", 0.4428, 0.2407, 0.0641]]}, "structure_after_r2scan": {"lattice_angstrom": [[10.95, -0.048, 0.157], [-0.048, 11.291, 0.116], [0.157, 0.116, 11.457]], "sites_fractional": [["Al", 0.747, 0.7883, 0.6897], ["O", 0.9247, 0.9144, 0.3817], ["O", 0.9522, 0.6167, 0.8301], ["O", 0.6324, 0.9555, 0.217], ["Al", 0.8903, 0.2129, 0.1097], ["Al", 0.3012, 0.5651, 0.5486], ["O", 0.6597, 0.5976, 0.4823], ["Sc", 0.7383, 0.2169, 0.54], ["Al", 0.506, 0.3631, 0.5413], ["Al", 0.0394, 0.1158, 0.5605], ["Al", 0.4616, 0.9677, 0.2473], ["O", 0.012, 0.4184, 0.7276], ["O", 0.0025, 0.4332, 0.0221], ["O", 0.8857, 0.0985, 0.5481], ["O", 0.287, 0.4201, 0.0819], ["Al", 0.3551, 0.8106, 0.4104], ["Al", 0.267, 0.7949, 0.1302], ["O", 0.761, 0.5508, 0.0445], ["Al", 0.7076, 0.0758, 0.2823], ["Al", 0.4771, 0.5086, 0.7603], ["O", 0.2966, 0.0973, 0.5107], ["Al", 0.9851, 0.7974, 0.0594], ["O", 0.6223, 0.191, 0.2231], ["O", 0.8577, 0.1208, 0.2396], ["O", 0.2002, 0.5797, 0.9215], ["O", 0.886, 0.3089, 0.3929], ["O", 0.7782, 0.413, 0.8621], ["Sc", 0.5231, 0.7366, 0.939], ["O", 0.9925, 0.121, 0.016], ["O", 0.6066, 0.728, 0.1032], ["Sc", 0.8938, 0.7127, 0.4023], ["O", 0.5708, 0.5967, 0.8458], ["O", 0.2648, 0.6666, 0.4262], ["Al", 0.315, 0.2998, 0.8168], ["O", 0.4232, 0.8157, 0.8091], ["O", 0.5801, 0.5187, 0.2621], ["O", 0.1627, 0.2778, 0.8797], ["O", 0.1377, 0.7911, 0.7321], ["O", 0.5995, 0.3998, 0.0779], ["Al", 0.0464, 0.1629, 0.8676], ["Al", 0.6023, 0.5671, 0.115], ["O", 0.4649, 0.9522, 0.4078], ["O", 0.2172, 0.1398, 0.0637], ["Sc", 0.1438, 0.3182, 0.0594], ["Al", 0.1595, 0.621, 0.317], ["Al", 0.2952, 0.5794, 0.0515], ["Sc", 0.2495, 0.0776, 0.6863], ["Al", 0.8248, 0.9693, 0.4864], ["Al", 0.0673, 0.8908, 0.3243], ["Al", 0.6416, 0.7578, 0.4703], ["O", 0.4189, 0.4796, 0.4732], ["O", 0.8649, 0.8915, 0.7405], ["O", 0.1269, 0.875, 0.0935], ["O", 0.3238, 0.826, 0.5766], ["O", 0.7084, 0.7753, 0.8588], ["O", 0.2351, 0.6456, 0.1794], ["Al", 0.5311, 0.572, 0.3957], ["O", 0.4535, 0.0126, 0.0935], ["O", 0.4937, 0.7234, 0.4104], ["Al", 0.8742, 0.3484, 0.7563], ["Al", 0.8147, 0.8831, 0.9088], ["O", 0.1538, 0.5136, 0.584], ["O", 0.8232, 0.3627, 0.1499], ["O", 0.0913, 0.9755, 0.6143], ["O", 0.9012, 0.2005, 0.8064], ["Al", 0.0422, 0.563, 0.9403], ["Al", 0.7334, 0.5072, 0.5856], ["O", 0.0305, 0.7374, 0.5374], ["Al", 0.1464, 0.3718, 0.6555], ["Al", 0.529, 0.1377, 0.7299], ["O", 0.7291, 0.7668, 0.3291], ["O", 0.7321, 0.0098, 0.9314], ["O", 0.4571, 0.5616, 0.0444], ["O", 0.7679, 0.2195, 0.0038], ["Sc", 0.9937, 0.5975, 0.6482], ["O", 0.6929, 0.1279, 0.6927], ["Sc", 0.7652, 0.5961, 0.8601], ["O", 0.6998, 0.0575, 0.4341], ["Al", 0.4447, 0.394, 0.0265], ["Al", 0.3565, 0.1322, 0.1234], ["O", 0.5117, 0.2068, 0.572], ["Sc", 0.2732, 0.7123, 0.8146], ["Sc", 0.5944, 0.1276, 0.0376], ["O", 0.4201, 0.4025, 0.8707], ["O", 0.0942, 0.4846, 0.3434], ["Al", 0.0278, 0.9044, 0.7717], ["O", 0.1146, 0.0334, 0.8188], ["Al", 0.1037, 0.0382, 0.0989], ["Al", 0.4541, 0.0681, 0.5095], ["O", 0.1091, 0.0241, 0.251], ["Al", 0.9426, 0.4574, 0.3825], ["O", 0.8347, 0.8418, 0.0927], ["Al", 0.2217, 0.0678, 0.3736], ["O", 0.363, 0.6024, 0.6919], ["O", 0.8915, 0.5406, 0.5063], ["O", 0.3543, 0.8454, 0.2458], ["O", 0.8711, 0.5514, 0.2782], ["Al", 0.1541, 0.8346, 0.5687], ["O", 0.9931, 0.6444, 0.0667], ["O", 0.5931, 0.791, 0.6239], ["Al", 0.8996, 0.5181, 0.1303], ["O", 0.4661, 0.0053, 0.6546], ["O", 0.3481, 0.098, 0.2745], ["O", 0.0896, 0.1552, 0.4179], ["O", 0.6336, 0.3497, 0.4398], ["Al", 0.9751, 0.2009, 0.3208], ["O", 0.0315, 0.2593, 0.1877], ["O", 0.573, 0.4463, 0.6527], ["O", 0.5869, 0.1783, 0.8698], ["Al", 0.7051, 0.8169, 0.1857], ["O", 0.7811, 0.6268, 0.6827], ["O", 0.9761, 0.8595, 0.9187], ["Al", 0.454, 0.8491, 0.6637], ["O", 0.0506, 0.7398, 0.2961], ["O", 0.3704, 0.1604, 0.7824], ["O", 0.1165, 0.2135, 0.6495], ["O", 0.3316, 0.744, 0.9987], ["Al", 0.7437, 0.3784, 0.0103], ["O", 0.7839, 0.8225, 0.5336], ["Sc", 0.6707, 0.3559, 0.2663], ["Al", 0.7469, 0.1386, 0.8427], ["O", 0.1958, 0.9033, 0.4164], ["O", 0.7923, 0.3621, 0.6284], ["O", 0.3046, 0.3636, 0.6767], ["O", 0.4429, 0.2401, 0.0553]]}, "run_times": ["r²SCAN and HSE06 on the channel's crystal in our DFT code (8 atoms): 28 s on 16 vCPUs (AMD EPYC).", "melt and quench of the insulator on the channel with PET-MAD, 10 runs (265 atoms): 677 to 1,438 s each on 16 vCPUs (AMD EPYC, Intel Xeon).", "r²SCAN relaxation of the stack in our DFT code, 10 runs (265 atoms): 158 to 316 s each on 16 vCPUs (AMD EPYC).", "melt, quench and vibrations of the glass with PET-MAD, on its energy's gradient, 6 runs (125 atoms): 2,497 to 2,616 s each on 4 vCPUs (Intel Xeon).", "r²SCAN relaxation of the glass in our DFT code, 6 runs (125 atoms): 159 to 371 s each on 16 vCPUs (Intel Xeon).", "levels of the glass in our DFT code, once with HSE06 and twice with dielectric-dependent PBE0, 6 runs (125 atoms): 276 to 1,041 s each on 16 vCPUs (Intel Xeon)."]}